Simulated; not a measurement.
{"property": "hyperfine couplings of a paramagnetic defect, as ESR and ENDOR would see them", "host": "zinc-blende GaP", "formula": "GaP", "defect": "O on a site of P next to Si on a site of Ga", "symbol": "O_P–Si_Ga", "charge": -1, "spin_S": "1/2", "method": "Every coupling is calculated by DFT, and not measured, in the plane-wave PAW program VASP 6.6.1 (a patched build), with the tensors as in Szász, Hornos, Marsman and Gali (Phys. Rev. B 88, 075202). Each is under its method's name: the screened hybrid HSE06; DD-PBE0, an unscreened hybrid with a share of 1/ε∞ = 0.107 of exact exchange (with ε∞ from r²SCAN in our DFT code); the meta-GGA r²SCAN; or the GGA PBEsol. With less exact exchange a trapped carrier tends to spread further. The cell has 216 sites, on r²SCAN's lattice from our DFT code, with one mean-value k-point, a cutoff of 400 eV and the PAW files Ga_GW, O, P_GW and Si_GW. The starting structure and the spin came from an earlier search over sites, shapes and spins, in r²SCAN and HSE06 in our DFT code. HSE06 relaxed it at that spin, aiming at forces under 0.05 eV/Å. Each method was then made self-consistent at that one structure and spin, from HSE06's orbitals. To show the one k-point's error, which is probably smaller in the hybrids, PBEsol was also run on a 2×2×2 Monkhorst–Pack mesh. The contact term includes VASP's perturbative term for the core's polarisation at O, which VASP finds with a GGA's potential in every method. It leaves out the frozen core's polarisation at Ga, P and Si. No quadrupole coupling is given for Ga, as the field gradient there depends too much on the PAW file or on spin–orbit coupling. The calculation is scalar-relativistic, with no spin–orbit coupling, and so has no g shift and no orbital term. It has no vibrations either. Nuclear spins, moments and abundances are from EasySpin's table, after Stone (IAEA INDC(NDS)-0658 and 0650).", "lab_check": "For nuclei other than transition-metal guests' own, the method passed its check against 73 measured couplings of 45 centres: HSE06's median error in a coupling's size was 7%, with 65 within 30%. DD-PBE0's was 7%, r²SCAN's 10% and PBEsol's 19%. HSE06's median error in 16 measured quadrupole couplings' sizes was 8%, and 58 of 71 centres had the point group of their source's model. Signs weren't checked, and many of the measured values were read from abstracts or from others' tables. Another 8 measured centres have no finished calculation.", "known_error": "In tests in HSE06 on a few centres, the largest coupling of the atom with the most spin changed by up to 7% in a cell twice as large (5 centres, in SiC, AlN, Si₃N₄ and HfO₂), by up to 3% with a higher cutoff and finer grids (9 centres), and by under 1% when relaxed further (10). In the first two of those tests, weaker couplings changed by up to 11% and 6%. All of those were at the Γ point. For five more centres in smaller cells of InGaZnO₄, In₂O₃ and ZnO, three of them at a mean-value point, the higher cutoff and finer grids changed none by over 4%. In narrower gaps the spin reaches further, and the errors are larger: for Se⁺ in Si, in PBEsol, 512 sites on a mesh changed the nearest Si's coupling by about 20%, and a weaker one by over a factor of two. Each PAW file was tested on a few small radicals or free ions, against all-electron X2C in PySCF in the same functional, with the coupling's operator by our own code. Each isotope below has VASP's error in a for the worst test with s-like spin, and for the worst with pure p or d spin, whose a comes from polarisation alone, where there was such a test. Those errors are percentages of the all-electron HSE06 value, and a positive one lies on the side away from zero. With p or d spin, much of r²SCAN's and PBEsol's difference from HSE06 in a is this error in the core's treatment, so b and the atoms' spins compare the functionals more fairly. The field gradients weren't tested in that way. Quadrupole couplings of B, Zn, Ga, Ge and In may be somewhat off. Searching 61 defects again, with three times the random moves, found a lower state at 7 of their 183 stable charges (4%).", "definitions": "Couplings are for H = S·A·I, with the state's whole spin S, and include the sign of the isotope's magnetic moment. The isotropic part a is the contact term. The axial part b is half of the dipolar principal value of largest size, so an axial tensor has a + 2b along its axis and a − b across it. At g = 2, 28.0 MHz splits a line by 1 mT. Vzz is the electric field gradient's principal value of largest size, and η is |Vxx − Vyy|/|Vzz|. In the methods other than HSE06, b and Vzz are from the principal values whose axes lie nearest to HSE06's. An atom's spin is the net spin, in electrons, of all the space that is nearer to it than to any other atom, so a vacancy's is shared among its neighbours. The parts by angular momentum are those within its PAW sphere, which misses much of a diffuse orbital and can take in some of a neighbour's. Places are in Å from the defect's middle. They and the axes are in the Cartesian frame of the primitive cell below. A small v is a vacancy.", "notes": ["In the search this charge was never the lowest, at any Fermi level in the gap, so it would be seen only out of equilibrium, as after light or irradiation.", "In PBEsol on the mesh a level is partly filled, or a filled one lies above an empty one, so there the state isn't a gapped ground state at this spin."], "structure_in_HSE06": {"in_words": "One Si lies 0.30 Å from a 4-fold site of Ga, with 1 O at 1.60 Å and 3 P at 2.26 to 2.36 Å. One O lies between the sites, with 1 Si at 1.60 Å and 1 Ga at 1.94 Å. A 4-fold site of P is empty, 2.37 Å from the Si and 1.16 Å from the O. Those two atoms are 1.60 Å apart. Of the host's other atoms, these have drawn together: Ga–Ga from 3.86 to 2.81 Å.", "atoms_as_element_x_y_z_spin": ["Si 0.77 0.78 -0.69 0.00", "O -0.30 -0.32 -0.23 0.03", "Ga -1.50 0.48 2.24 0.17", "Ga -1.67 -1.65 -0.57 0.01", "Ga 0.50 -1.48 2.28 0.18", "P 2.28 -0.42 -1.87 0.00", "P -0.43 2.29 -1.86 0.00", "P 2.07 2.07 0.80 0.00", "P -0.43 -3.18 -1.84 0.00"]}, "spin_on_all_atoms_by_element": {"HSE06": {"Ga": 0.59, "O": 0.03, "P": 0.37, "Si": 0.01}, "DD-PBE0": {"Ga": 0.58, "O": 0.03, "P": 0.38, "Si": 0.01}, "r²SCAN": {"Ga": 0.58, "O": 0.03, "P": 0.39, "Si": 0.01}, "PBEsol": {"Ga": 0.57, "O": 0.03, "P": 0.4, "Si": 0.01}, "PBEsol on the mesh": {"Ga": 0.56, "O": 0.03, "P": 0.41, "Si": 0.01}}, "isotopes": {"¹⁷O": {"I": "5/2", "γ/2π_MHz/T": -5.774, "Q_barn": -0.0256, "natural_abundance_percent": 0.038, "tests_on_radicals": {"with s-like spin": {"all_electron_a_in_HSE06_MHz": -275, "VASP's_error_percent": {"HSE06": 3, "r²SCAN": 15, "PBEsol": 6}}, "with pure p spin": {"all_electron_a_in_HSE06_MHz": -58.8, "VASP's_error_percent": {"HSE06": 5, "r²SCAN": 69, "PBEsol": 19}}, "VASP's_error_in_b_in_HSE06_percent": 2}}, "²⁹Si": {"I": "1/2", "γ/2π_MHz/T": -8.465, "natural_abundance_percent": 4.6832, "tests_on_radicals": {"with s-like spin": {"all_electron_a_in_HSE06_MHz": -416, "VASP's_error_percent": {"HSE06": 1, "r²SCAN": -5, "PBEsol": 2}}, "with pure p spin": {"all_electron_a_in_HSE06_MHz": -145, "VASP's_error_percent": {"HSE06": 3, "r²SCAN": -15, "PBEsol": 8}}, "VASP's_error_in_b_in_HSE06_percent": -1}}, "⁶⁹Ga": {"I": "3/2", "γ/2π_MHz/T": 10.248, "Q_barn": 0.171, "natural_abundance_percent": 60.108, "tests_on_radicals": {"with s-like spin": {"all_electron_a_in_HSE06_MHz": 1783, "VASP's_error_percent": {"HSE06": 1, "r²SCAN": -4, "PBEsol": 1}}, "with pure p spin": {"all_electron_a_in_HSE06_MHz": -310, "VASP's_error_percent": {"HSE06": 6, "r²SCAN": 39, "PBEsol": 2}}, "VASP's_error_in_b_in_HSE06_percent": 3}}, "³¹P": {"I": "1/2", "γ/2π_MHz/T": 17.251, "natural_abundance_percent": 100.0, "tests_on_radicals": {"with s-like spin": {"all_electron_a_in_HSE06_MHz": 1159, "VASP's_error_percent": {"HSE06": 2, "r²SCAN": -4, "PBEsol": 3}}, "with pure p spin": {"all_electron_a_in_HSE06_MHz": 131, "VASP's_error_percent": {"HSE06": 14, "r²SCAN": -21, "PBEsol": 31}}, "VASP's_error_in_b_in_HSE06_percent": -1}}}, "about_the_shells": "No symmetry was imposed on the runs. The approximate point group has those of the crystal's operations that keep the nearby atoms within 0.07 Å (0.2 Å in a flexible network, if its bonds match), and the main spins and their couplings within 15%, in HSE06 or on a mesh if one was run. Spins and tensors are averaged over it, since the supercell and its k-point often have less symmetry than the defect. Where they split like nuclei by more than that, the group found is too low. A shell is the nuclei of one element that lie about as far from the defect's middle and whose principal values match within about 5% of the largest, by symmetry or by chance. Its values are their mean, and its place, neighbours and axis are those of one of them. Only the defect's own atoms, those with the most spin and the most strongly coupled are given, and none that lies nearly as close to the defect's image in the next cell. The values are for one frozen structure, whose spin can be gathered on fewer atoms than ESR finds. A real centre that hops or tunnels between like distortions shows their average, and one on another of the host's sites may differ.", "approximate_point_group": "C1", "shells": [{"nucleus": "¹⁷O", "count": 1, "role": "the defect's own", "caution": "Some of these results are doubtful; see the notes after them.", "place_Å": "-0.30 -0.32 -0.23", "from_the_nearest_atom_with_the_most_spin_Å": 2.87, "neighbours": "1 Si at 1.60 Å and 1 Ga at 1.94 Å", "spin_on_each_atom": {"HSE06": 0.033, "DD-PBE0": 0.031, "r²SCAN": 0.033, "PBEsol": 0.028, "PBEsol on the mesh": 0.026}, "spin_in_its_sphere_in_HSE06": {"s": 0.001, "p": 0.016}, "isotropic_a_MHz": {"HSE06": -8.11, "DD-PBE0": -8.97, "r²SCAN": -12.8, "PBEsol": -12.3, "PBEsol on the mesh": -6.44}, "core's_part_of_a_in_HSE06_MHz": 2.74, "axial_b_MHz": {"HSE06": -3.05, "DD-PBE0": -2.9, "r²SCAN": -2.92, "PBEsol": -2.46, "PBEsol on the mesh": -2.26}, "principal_values_in_HSE06_MHz": [-14.2, -5.61, -4.51], "axis_of_b_in_HSE06": "0.74 -0.67 0.01", "quadrupole_coupling_eQVzz/h_MHz": {"HSE06": -6.25, "DD-PBE0": -6.04, "r²SCAN": -6.01, "PBEsol": -5.67, "PBEsol on the mesh": -5.71}, "η_in_HSE06": 0.15, "notes_on_the_results": {"caution": ["Between the one k-point and the mesh, PBEsol differs by over a third in this shell's largest hyperfine coupling, so every method is rough there."]}}, {"nucleus": "²⁹Si", "count": 1, "role": "the defect's own", "caution": "Some of these results are doubtful; see the notes after them.", "place_Å": "0.77 0.78 -0.69", "from_the_nearest_atom_with_the_most_spin_Å": 3.74, "neighbours": "1 O at 1.60 Å and 3 P at 2.26 to 2.36 Å", "spin_on_each_atom": {"HSE06": 0.005, "DD-PBE0": 0.006, "r²SCAN": 0.006, "PBEsol": 0.009, "PBEsol on the mesh": 0.007}, "spin_in_its_sphere_in_HSE06": {"d": 0.001}, "isotropic_a_MHz": {"HSE06": -4.26, "DD-PBE0": -8.35, "r²SCAN": -6.88, "PBEsol": -17.3, "PBEsol on the mesh": -7.57}, "axial_b_MHz": {"HSE06": -0.2, "DD-PBE0": -0.26, "r²SCAN": -0.21, "PBEsol": -0.43, "PBEsol on the mesh": -0.21}, "principal_values_in_HSE06_MHz": [-4.65, -4.21, -3.91], "axis_of_b_in_HSE06": "-0.11 -0.65 0.76", "notes_on_the_results": {"caution": ["Between the one k-point and the mesh, PBEsol differs by over a third in this shell's largest hyperfine coupling, so every method is rough there."]}}, {"nucleus": "⁶⁹Ga", "count": 1, "role": "the one with the most spin in HSE06", "place_Å": "0.50 -1.48 2.28", "neighbours": "3 P at 2.42 to 2.57 Å and 1 Ga at 2.81 Å", "spin_on_each_atom": {"HSE06": 0.179, "DD-PBE0": 0.166, "r²SCAN": 0.173, "PBEsol": 0.144, "PBEsol on the mesh": 0.139}, "spin_in_its_sphere_in_HSE06": {"s": 0.152, "p": 0.031, "d": -0.001}, "isotropic_a_MHz": {"HSE06": 2482, "DD-PBE0": 2297, "r²SCAN": 2327, "PBEsol": 1958, "PBEsol on the mesh": 1823}, "axial_b_MHz": {"HSE06": 15.8, "DD-PBE0": 13.4, "r²SCAN": 16.0, "PBEsol": 10.2, "PBEsol on the mesh": 10.6}, "principal_values_in_HSE06_MHz": [2514, 2472, 2460], "axis_of_b_in_HSE06": "0.24 -0.24 0.94"}, {"nucleus": "⁶⁹Ga", "count": 1, "place_Å": "-1.50 0.48 2.24", "from_the_nearest_atom_with_the_most_spin_Å": 2.81, "neighbours": "3 P at 2.42 to 2.57 Å and 1 Ga at 2.81 Å", "spin_on_each_atom": {"HSE06": 0.174, "DD-PBE0": 0.157, "r²SCAN": 0.162, "PBEsol": 0.129, "PBEsol on the mesh": 0.145}, "spin_in_its_sphere_in_HSE06": {"s": 0.133, "p": 0.034, "d": 0.001}, "isotropic_a_MHz": {"HSE06": 2174, "DD-PBE0": 1905, "r²SCAN": 1959, "PBEsol": 1441, "PBEsol on the mesh": 1779}, "axial_b_MHz": {"HSE06": 19.0, "DD-PBE0": 16.1, "r²SCAN": 19.1, "PBEsol": 12.3, "PBEsol on the mesh": 12.2}, "principal_values_in_HSE06_MHz": [2211, 2164, 2145], "axis_of_b_in_HSE06": "-0.07 0.22 0.97"}, {"nucleus": "³¹P", "count": 1, "place_Å": "-3.06 2.12 1.01", "from_the_nearest_atom_with_the_most_spin_Å": 5.22, "neighbours": "4 Ga at 2.35 to 2.57 Å", "spin_on_each_atom": {"HSE06": 0.057, "DD-PBE0": 0.055, "r²SCAN": 0.057, "PBEsol": 0.05, "PBEsol on the mesh": 0.052}, "spin_in_its_sphere_in_HSE06": {"s": 0.015, "p": 0.012, "d": 0.004}, "isotropic_a_MHz": {"HSE06": 320, "DD-PBE0": 294, "r²SCAN": 303, "PBEsol": 248, "PBEsol on the mesh": 257}, "axial_b_MHz": {"HSE06": 9.65, "DD-PBE0": 9.05, "r²SCAN": 9.79, "PBEsol": 7.92, "PBEsol on the mesh": 8.51}, "principal_values_in_HSE06_MHz": [340, 315, 306], "axis_of_b_in_HSE06": "0.40 -0.41 0.82"}, {"nucleus": "³¹P", "count": 1, "place_Å": "2.10 -3.03 1.00", "from_the_nearest_atom_with_the_most_spin_Å": 2.57, "neighbours": "4 Ga at 2.35 to 2.57 Å", "spin_on_each_atom": {"HSE06": 0.044, "DD-PBE0": 0.041, "r²SCAN": 0.043, "PBEsol": 0.035, "PBEsol on the mesh": 0.041}, "spin_in_its_sphere_in_HSE06": {"s": 0.012, "p": 0.008, "d": 0.003}, "isotropic_a_MHz": {"HSE06": 254, "DD-PBE0": 234, "r²SCAN": 240, "PBEsol": 195, "PBEsol on the mesh": 179}, "axial_b_MHz": {"HSE06": 6.6, "DD-PBE0": 5.9, "r²SCAN": 6.39, "PBEsol": 4.31, "PBEsol on the mesh": 6.64}, "principal_values_in_HSE06_MHz": [267, 251, 243], "axis_of_b_in_HSE06": "-0.38 0.41 0.83"}, {"nucleus": "⁶⁹Ga", "count": 1, "place_Å": "-4.48 3.56 2.24", "from_the_nearest_atom_with_the_most_spin_Å": 7.09, "neighbours": "4 P at 2.37 to 2.39 Å", "spin_on_each_atom": {"HSE06": 0.039, "DD-PBE0": 0.037, "r²SCAN": 0.037, "PBEsol": 0.034, "PBEsol on the mesh": 0.03}, "spin_in_its_sphere_in_HSE06": {"s": 0.014, "p": 0.014, "d": 0.003}, "isotropic_a_MHz": {"HSE06": 224, "DD-PBE0": 212, "r²SCAN": 214, "PBEsol": 166, "PBEsol on the mesh": 150}, "axial_b_MHz": {"HSE06": 6.79, "DD-PBE0": 6.34, "r²SCAN": 7.01, "PBEsol": 5.67, "PBEsol on the mesh": 4.77}, "principal_values_in_HSE06_MHz": [238, 219, 216], "axis_of_b_in_HSE06": "-0.25 0.19 0.95"}, {"nucleus": "⁶⁹Ga", "count": 1, "place_Å": "3.54 -4.46 2.24", "from_the_nearest_atom_with_the_most_spin_Å": 4.25, "neighbours": "4 P at 2.37 to 2.39 Å", "spin_on_each_atom": {"HSE06": 0.031, "DD-PBE0": 0.029, "r²SCAN": 0.03, "PBEsol": 0.026, "PBEsol on the mesh": 0.022}, "spin_in_its_sphere_in_HSE06": {"s": 0.012, "p": 0.01, "d": 0.003}, "isotropic_a_MHz": {"HSE06": 195, "DD-PBE0": 192, "r²SCAN": 194, "PBEsol": 164, "PBEsol on the mesh": 116}, "axial_b_MHz": {"HSE06": 4.96, "DD-PBE0": 4.49, "r²SCAN": 5.11, "PBEsol": 3.69, "PBEsol on the mesh": 3.41}, "principal_values_in_HSE06_MHz": [205, 192, 189], "axis_of_b_in_HSE06": "0.18 -0.21 0.96"}], "agreement_between_methods": {"about": "Each is against HSE06. The overlap is 1 − Σ|s − s′|/Σ(|s| + |s′|) over all atoms, and is 1 where their spins are the same. The counts and the mean are over the shells above that have a principal value of 5 MHz or more in HSE06, and the mean is of the changes' sizes, in the principal value whose axis lies nearest to that of HSE06's largest.", "DD-PBE0": {"overlap_of_the_atoms'_spins": 0.96, "shells_with_the_same_sign_of_a": "7 of 7", "same_strongest_shell": true, "mean_change_in_the_largest_principal_value_percent": 7}, "r²SCAN": {"overlap_of_the_atoms'_spins": 0.97, "shells_with_the_same_sign_of_a": "7 of 7", "same_strongest_shell": true, "mean_change_in_the_largest_principal_value_percent": 9}, "PBEsol": {"overlap_of_the_atoms'_spins": 0.87, "shells_with_the_same_sign_of_a": "7 of 7", "same_strongest_shell": true, "mean_change_in_the_largest_principal_value_percent": 23}}, "host_crystal": {"space_group": "F-43m", "primitive_cell_Å": ["2.7260 -2.7260 0.0000", "-2.7260 0.0000 -2.7260", "2.7260 2.7260 0.0000"], "supercell_matrix": [[-3, -6, -3], [-3, 0, 3], [-3, 0, -3]], "nearest_image_Å": 16.4}, "run_times": ["a rough start in PBEsol or PBEsol+U, an HSE06 relaxation, and the couplings in HSE06 and then in the three other methods, and in PBEsol on a mesh, in VASP (216 atoms): 14,550 s on 32 vCPUs (AMD EPYC)."]}